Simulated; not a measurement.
{"formula": "P", "space_group": "P2/m", "property": "relaxed structure and formation energy", "method": {"name": "r²SCAN+rVV10", "program": "dft", "known_error": "On layered crystals in our tests, it missed measured formation enthalpies by 0.08 eV per atom and volumes by 1.9% on average. Its competing phases and elements may have used one too. Put on one zero, their energies agreed within 0.13 meV per atom in nine of ten, but about one magnetic run in fifty ended in another state."}, "notes": ["A learned potential took the relaxation's first steps, and DFT finished it. No distortion of lower symmetry was looked for, except any that an order of spins or orbitals brings, so the crystal may be unstable against one.", "The hull is built from a list of measured and predicted phases of these elements, in the same method. Most of those were relaxed by a learned potential and then loosely by DFT, which in a few left the potential's cell as it was.", "A label such as P1 counts that element's sites, in the structure's order."], "caution": "Some of these results are doubtful; see the notes after them.", "structure": {"cell": {"a": 4.509, "b": 3.294, "c": 5.604, "beta": 103.94}, "sites": [["P", "2m", 0.0298, 0, 0.306], ["P", "2n", 0.3572, 0.5, 0.3055]], "relaxed_in": "r²SCAN+rVV10", "before_relaxation": {"source": "a calculated one from the Alexandria database", "space_group": "P2/m", "cell": {"a": 4.575, "b": 3.303, "c": 5.845, "beta": 101.8}, "sites": [["P", "2m", 0.04, 0, 0.3151], ["P", "2n", 0.3656, 0.5, 0.3149]]}}, "values": {"formation_energy_eV_per_atom": 0.009, "energy_above_hull_meV_per_atom": 14, "cohesive_energy_eV_per_atom": 3.54, "band_gap_eV": 0.11, "gap_is_direct": false, "least_direct_gap_eV": 0.36, "density_g_per_cm3": 2.55, "volume_Å3_per_atom": 20.19, "magnetic_order": "none", "dimensions_of_bonding": 2, "is_polar": false, "nearest_neighbours_Å": {"P–P": 2.21}, "neighbours": {"P1": "3 P (2 at 2.21 and 1 at 2.25 Å)", "P2": "3 P (2 at 2.21 and 1 at 2.25 Å)"}}, "measured": ["Measured on P (black phosphorus, Cmce): band gap 0.36 eV (powder, microwave conductivity).", "Measured on P (orthorhombic layered black phosphorus, Cmce): band gap 0.3 eV (electrical measurements).", "Measured on P (black, Cmce): band gap 0.31 eV (electrical and photoconductivity measurements).", "Measured on P (black phosphorus, Cmce): band gap 0.31 eV (single crystal, literature experiment).", "Measured on P (black phosphorus, Cmce): band gap 0.3 eV (bulk).", "Measured on P (phase not stated): cohesive energy 314.6 kJ/mol (atomisation enthalpy at 298 K).", "Measured on P (white, I-43m): cohesive energy 75.6 kcal/mol.", "Measured on P (phase not stated): cohesive energy 79.2 kcal/mol (298 K).", "Measured on P (P4 molecular solid): density 1.82 g/cm³ (298 K).", "Measured on P (yellow, I-43m): density 1.83 g/cm³ (288 to 293 K).", "Measured on P (cubic P4, I-43m): density 1820 kg/m³ (298 K).", "Measured on P (red): formation enthalpy -18.4 kJ/mol (298 K, relative to white phosphorus).", "Measured on P (red): formation enthalpy -17.6 kJ/mol (298.15 K).", "Measured on P (Cmce): volume 19.03 Å³/atom (293 K, diffraction)."], "notes_on_the_results": {"notes": ["With a gap as narrow as this crystal's, r²SCAN+rVV10 can put the wrong valley lowest, as it does in Ge.", "The strongest bonds, judged by their lengths, form layers, and the shortest contact between those is P–P at 3.37 Å.", "The formation energy is relative to black P (measured enthalpies usually start from red P or else from white P, which lies higher).", "The crystal lies 14 meV per atom above another structure of this formula, in space group P2/c. That structure has a formation energy of −0.005 eV per atom and 22.1 Å³ per atom, and is listed with 84 atoms in its primitive cell. On its own mesh of k-points, that structure's gap is 1.6 eV in r²SCAN+rVV10. The Materials Project or the COD lists a sample in that space group.", "No moments survive from a start with parallel spins.", "The band gap is indirect, from a point near k = (0.08, 0.01, −0.2) to the zone-boundary point k = (0, 0, 0.5). The least direct gap lies at the zone-boundary point k = (0, 0, 0.5). Here k is in the reciprocal axes of the conventional cell.", "In r²SCAN+rVV10, a gap as narrow as this crystal's is often half the real one, or less."]}, "run_times": {"relaxation_and_ground_state": ["The learned potential PET-MAD, first guess at the structure, which DFT may not use (4 atoms): 12 s on 4 vCPUs (AMD EPYC).", "r²SCAN+rVV10 single point (4 atoms, 96 k-points, spin-polarised): 7 s on 4 vCPUs (AMD EPYC).", "r²SCAN+rVV10 relaxation, 2 runs (4 atoms): 10 s (240 k-points, 8 steps) and 11 s (96 k-points, 10 steps) on 4 vCPUs (AMD EPYC).", "r²SCAN+rVV10 relaxation (4 atoms, 480 k-points, 4 steps): 7 s on 16 vCPUs (AMD EPYC).", "r²SCAN+rVV10 single point with band energies, 3 runs (4 atoms, 280 k-points): from 6 s (bands at 26 k-points) to 8 s (bands at 397 k-points) on 4 vCPUs (AMD EPYC), summing to 20 s.", "Together these used 5.9 vCPU-minutes."]}}